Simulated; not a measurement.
{"series": "on hydroxylated monoclinic HfO₂(-111), with 2.3 terminal OH and 2.3 bridging OH per nm²: a precursor of Si binds at O–H and loses NMe₂ as HNMe₂", "what_changes": "the rest of the precursor", "about": "These values are gathered from the members' own records, and the series may have further members that aren't given here. A pair of members is compared in the methods that have both. The methods disagree on it if two put it in opposite orders, each by more than any stated margin, and it's otherwise too close to tell if one is within that margin. Signs are counted likewise. A percentage is null where the mean size is within the margin. Agreement between methods doesn't show that they're right.", "quantities": [{"quantity": "the barrier from the lowest earlier minimum on the surface to the saddle, in eV", "methods_and_checks": ["Plane-wave PAW DFT on slabs in the DFT code, with no zero-point terms. A learned potential proposed the structures, r²SCAN+rVV10 converged them, and any other method is a single point on those. This sort of step missed our check against measurements. Against 4 measured apparent activation energies, of silanes with silica's OH and of water with Al–CH₃, with zero-point terms added, r²SCAN+rVV10 was off by 0.27 eV on average (31% of their mean size), and too low in 2. On the same structures the error was 0.26 eV (30%) in HSE06-D3(BJ), 0.28 eV (33%) in rev-vdW-DF2, 0.48 eV (56%) in RPBE. Of 5 differences over 0.3 eV between those cases, r²SCAN+rVV10 had the right sign in 3, and was off by 0.45 eV (55%) on average. One reference was measured in supercritical CO₂, and one is our slope through two measured rates. No barrier of a metal precursor, or on a nitride, was checked. As a rough test of energies, one molecule's ligand exchanges in r²SCAN+rVV10 released this share of a whole cycle's measured heat, which includes the film's condensation: 72% for Al₂O₃. RPBE has no dispersion term, so can put a state that dispersion binds, as it does a large adsorbed molecule, far too high. The methods' agreement is therefore also counted without it."], "members": [{"member": "SiMe₂(NMe₂)₂", "note": "Its own record lists a doubt. It counts from the gas bound at another site.", "r²SCAN+rVV10": 1.03, "HSE06-D3(BJ)": 1.05, "rev-vdW-DF2": 0.88, "RPBE": 0.53, "ωB97M-V": 1.09}, {"member": "SiMe₃(NMe₂)", "note": "Its own record lists a doubt. It counts from the gas bound at another site.", "r²SCAN+rVV10": 0.75, "HSE06-D3(BJ)": 0.81, "rev-vdW-DF2": 0.65, "RPBE": 0.65, "ωB97M-V": 0.77}], "agreement": {"margin": 0.03, "all methods but RPBE": {"on_each_member's_sign": {"agree": 2, "disagree": 0}, "on_each_pair's_order": {"agree": 1, "disagree": 0}}, "all methods": {"on_each_member's_sign": {"agree": 2, "disagree": 0}, "on_each_pair's_order": {"agree": 0, "disagree": 1}}, "HSE06-D3(BJ) against r²SCAN+rVV10": {"on_each_member's_sign": {"agree": 2, "disagree": 0}, "on_each_pair's_order": {"agree": 1, "disagree": 0}, "mean_difference": 0.04, "mean_absolute_difference_as_percent_of_the_mean_size": 4.5, "mean_absolute_difference_in_changes_between_members_as_percent_of_their_mean_size": 14.3}, "rev-vdW-DF2 against r²SCAN+rVV10": {"on_each_member's_sign": {"agree": 2, "disagree": 0}, "on_each_pair's_order": {"agree": 1, "disagree": 0}, "mean_difference": -0.125, "mean_absolute_difference_as_percent_of_the_mean_size": 14.0, "mean_absolute_difference_in_changes_between_members_as_percent_of_their_mean_size": 17.9}, "ωB97M-V against r²SCAN+rVV10": {"on_each_member's_sign": {"agree": 2, "disagree": 0}, "on_each_pair's_order": {"agree": 1, "disagree": 0}, "mean_difference": 0.04, "mean_absolute_difference_as_percent_of_the_mean_size": 4.5, "mean_absolute_difference_in_changes_between_members_as_percent_of_their_mean_size": 14.3}, "RPBE against r²SCAN+rVV10": {"on_each_member's_sign": {"agree": 2, "disagree": 0}, "on_each_pair's_order": {"agree": 0, "disagree": 1}, "mean_difference": -0.3, "mean_absolute_difference_as_percent_of_the_mean_size": 33.7, "mean_absolute_difference_in_changes_between_members_as_percent_of_their_mean_size": 142.9}}}, {"quantity": "the largest rise on the whole way from the reactants to the products, any desorption included, in eV", "methods_and_checks": ["Plane-wave PAW DFT on slabs in the DFT code, with no zero-point terms. A learned potential proposed the structures, r²SCAN+rVV10 converged them, and any other method is a single point on those. This sort of step missed our check against measurements. Against 4 measured apparent activation energies, of silanes with silica's OH and of water with Al–CH₃, with zero-point terms added, r²SCAN+rVV10 was off by 0.27 eV on average (31% of their mean size), and too low in 2. On the same structures the error was 0.26 eV (30%) in HSE06-D3(BJ), 0.28 eV (33%) in rev-vdW-DF2, 0.48 eV (56%) in RPBE. Of 5 differences over 0.3 eV between those cases, r²SCAN+rVV10 had the right sign in 3, and was off by 0.45 eV (55%) on average. One reference was measured in supercritical CO₂, and one is our slope through two measured rates. No barrier of a metal precursor, or on a nitride, was checked. As a rough test of energies, one molecule's ligand exchanges in r²SCAN+rVV10 released this share of a whole cycle's measured heat, which includes the film's condensation: 72% for Al₂O₃. RPBE has no dispersion term, so can put a state that dispersion binds, as it does a large adsorbed molecule, far too high. The methods' agreement is therefore also counted without it."], "members": [{"member": "SiMe₂(NMe₂)₂", "note": "Its own record lists a doubt. It counts from the gas bound at another site.", "r²SCAN+rVV10": 1.03, "HSE06-D3(BJ)": 1.05, "rev-vdW-DF2": 0.88, "RPBE": 1.29, "ωB97M-V": 1.09}, {"member": "SiMe₃(NMe₂)", "note": "Its own record lists a doubt. It counts from the gas bound at another site.", "r²SCAN+rVV10": 0.75, "HSE06-D3(BJ)": 0.81, "rev-vdW-DF2": 0.65, "RPBE": 1.28, "ωB97M-V": 0.77}], "agreement": {"margin": 0.03, "all methods but RPBE": {"on_each_member's_sign": {"agree": 2, "disagree": 0}, "on_each_pair's_order": {"agree": 1, "disagree": 0}}, "all methods": {"on_each_member's_sign": {"agree": 2, "disagree": 0}, "on_each_pair's_order": {"agree": 0, "disagree": 0, "too_close_to_tell": 1}}, "HSE06-D3(BJ) against r²SCAN+rVV10": {"on_each_member's_sign": {"agree": 2, "disagree": 0}, "on_each_pair's_order": {"agree": 1, "disagree": 0}, "mean_difference": 0.04, "mean_absolute_difference_as_percent_of_the_mean_size": 4.5, "mean_absolute_difference_in_changes_between_members_as_percent_of_their_mean_size": 14.3}, "rev-vdW-DF2 against r²SCAN+rVV10": {"on_each_member's_sign": {"agree": 2, "disagree": 0}, "on_each_pair's_order": {"agree": 1, "disagree": 0}, "mean_difference": -0.125, "mean_absolute_difference_as_percent_of_the_mean_size": 14.0, "mean_absolute_difference_in_changes_between_members_as_percent_of_their_mean_size": 17.9}, "ωB97M-V against r²SCAN+rVV10": {"on_each_member's_sign": {"agree": 2, "disagree": 0}, "on_each_pair's_order": {"agree": 1, "disagree": 0}, "mean_difference": 0.04, "mean_absolute_difference_as_percent_of_the_mean_size": 4.5, "mean_absolute_difference_in_changes_between_members_as_percent_of_their_mean_size": 14.3}, "RPBE against r²SCAN+rVV10": {"on_each_member's_sign": {"agree": 2, "disagree": 0}, "on_each_pair's_order": {"agree": 0, "disagree": 0, "too_close_to_tell": 1}, "mean_difference": 0.395, "mean_absolute_difference_as_percent_of_the_mean_size": 44.4, "mean_absolute_difference_in_changes_between_members_as_percent_of_their_mean_size": 96.4}}}, {"quantity": "the saddle's energy from the gas, in eV", "methods_and_checks": ["Plane-wave PAW DFT on slabs in the DFT code, with no zero-point terms. A learned potential proposed the structures, r²SCAN+rVV10 converged them, and any other method is a single point on those. This sort of step missed our check against measurements. Against 4 measured apparent activation energies, of silanes with silica's OH and of water with Al–CH₃, with zero-point terms added, r²SCAN+rVV10 was off by 0.27 eV on average (31% of their mean size), and too low in 2. On the same structures the error was 0.26 eV (30%) in HSE06-D3(BJ), 0.28 eV (33%) in rev-vdW-DF2, 0.48 eV (56%) in RPBE. Of 5 differences over 0.3 eV between those cases, r²SCAN+rVV10 had the right sign in 3, and was off by 0.45 eV (55%) on average. One reference was measured in supercritical CO₂, and one is our slope through two measured rates. No barrier of a metal precursor, or on a nitride, was checked. As a rough test of energies, one molecule's ligand exchanges in r²SCAN+rVV10 released this share of a whole cycle's measured heat, which includes the film's condensation: 72% for Al₂O₃. RPBE has no dispersion term, so can put a state that dispersion binds, as it does a large adsorbed molecule, far too high. The methods' agreement is therefore also counted without it."], "members": [{"member": "SiMe₂(NMe₂)₂", "note": "Its own record lists a doubt.", "r²SCAN+rVV10": -0.37, "HSE06-D3(BJ)": -0.42, "rev-vdW-DF2": -0.22, "RPBE": 1.29, "ωB97M-V": -0.4}, {"member": "SiMe₃(NMe₂)", "note": "Its own record lists a doubt.", "r²SCAN+rVV10": -0.51, "HSE06-D3(BJ)": -0.51, "rev-vdW-DF2": -0.33, "RPBE": 1.28, "ωB97M-V": -0.56}], "agreement": {"margin": 0.03, "all methods but RPBE": {"on_each_member's_sign": {"agree": 2, "disagree": 0}, "on_each_pair's_order": {"agree": 1, "disagree": 0}}, "all methods": {"on_each_member's_sign": {"agree": 0, "disagree": 2}, "on_each_pair's_order": {"agree": 0, "disagree": 0, "too_close_to_tell": 1}}, "HSE06-D3(BJ) against r²SCAN+rVV10": {"on_each_member's_sign": {"agree": 2, "disagree": 0}, "on_each_pair's_order": {"agree": 1, "disagree": 0}, "mean_difference": -0.025, "mean_absolute_difference_as_percent_of_the_mean_size": 5.7, "mean_absolute_difference_in_changes_between_members_as_percent_of_their_mean_size": 35.7}, "rev-vdW-DF2 against r²SCAN+rVV10": {"on_each_member's_sign": {"agree": 2, "disagree": 0}, "on_each_pair's_order": {"agree": 1, "disagree": 0}, "mean_difference": 0.165, "mean_absolute_difference_as_percent_of_the_mean_size": 37.5, "mean_absolute_difference_in_changes_between_members_as_percent_of_their_mean_size": 21.4}, "ωB97M-V against r²SCAN+rVV10": {"on_each_member's_sign": {"agree": 2, "disagree": 0}, "on_each_pair's_order": {"agree": 1, "disagree": 0}, "mean_difference": -0.04, "mean_absolute_difference_as_percent_of_the_mean_size": 9.1, "mean_absolute_difference_in_changes_between_members_as_percent_of_their_mean_size": 14.3}, "RPBE against r²SCAN+rVV10": {"on_each_member's_sign": {"agree": 0, "disagree": 2}, "on_each_pair's_order": {"agree": 0, "disagree": 0, "too_close_to_tell": 1}, "mean_difference": 1.73, "mean_absolute_difference_as_percent_of_the_mean_size": 392.0, "mean_absolute_difference_in_changes_between_members_as_percent_of_their_mean_size": 92.9}}}, {"quantity": "the adsorption energy, in eV", "methods_and_checks": ["Plane-wave PAW DFT on slabs in the DFT code, with no zero-point terms. A learned potential proposed the structures, r²SCAN+rVV10 converged them, and any other method is a single point on those. This sort of step missed our check against measurements. Against 4 measured apparent activation energies, of silanes with silica's OH and of water with Al–CH₃, with zero-point terms added, r²SCAN+rVV10 was off by 0.27 eV on average (31% of their mean size), and too low in 2. On the same structures the error was 0.26 eV (30%) in HSE06-D3(BJ), 0.28 eV (33%) in rev-vdW-DF2, 0.48 eV (56%) in RPBE. Of 5 differences over 0.3 eV between those cases, r²SCAN+rVV10 had the right sign in 3, and was off by 0.45 eV (55%) on average. One reference was measured in supercritical CO₂, and one is our slope through two measured rates. No barrier of a metal precursor, or on a nitride, was checked. As a rough test of energies, one molecule's ligand exchanges in r²SCAN+rVV10 released this share of a whole cycle's measured heat, which includes the film's condensation: 72% for Al₂O₃. RPBE has no dispersion term, so can put a state that dispersion binds, as it does a large adsorbed molecule, far too high. The methods' agreement is therefore also counted without it."], "members": [{"member": "SiMe₂(NMe₂)₂", "note": "Its own record lists a doubt.", "r²SCAN+rVV10": -1.4, "HSE06-D3(BJ)": -1.46, "rev-vdW-DF2": -1.1, "RPBE": 0.77, "ωB97M-V": -1.49}, {"member": "SiMe₃(NMe₂)", "note": "Its own record lists a doubt.", "r²SCAN+rVV10": -1.25, "HSE06-D3(BJ)": -1.32, "rev-vdW-DF2": -0.98, "RPBE": 0.63, "ωB97M-V": -1.33}], "agreement": {"margin": 0.03, "all methods but RPBE": {"on_each_member's_sign": {"agree": 2, "disagree": 0}, "on_each_pair's_order": {"agree": 1, "disagree": 0}}, "all methods": {"on_each_member's_sign": {"agree": 0, "disagree": 2}, "on_each_pair's_order": {"agree": 0, "disagree": 1}}, "HSE06-D3(BJ) against r²SCAN+rVV10": {"on_each_member's_sign": {"agree": 2, "disagree": 0}, "on_each_pair's_order": {"agree": 1, "disagree": 0}, "mean_difference": -0.065, "mean_absolute_difference_as_percent_of_the_mean_size": 4.9, "mean_absolute_difference_in_changes_between_members_as_percent_of_their_mean_size": 6.7}, "rev-vdW-DF2 against r²SCAN+rVV10": {"on_each_member's_sign": {"agree": 2, "disagree": 0}, "on_each_pair's_order": {"agree": 1, "disagree": 0}, "mean_difference": 0.285, "mean_absolute_difference_as_percent_of_the_mean_size": 21.5, "mean_absolute_difference_in_changes_between_members_as_percent_of_their_mean_size": 20.0}, "ωB97M-V against r²SCAN+rVV10": {"on_each_member's_sign": {"agree": 2, "disagree": 0}, "on_each_pair's_order": {"agree": 1, "disagree": 0}, "mean_difference": -0.085, "mean_absolute_difference_as_percent_of_the_mean_size": 6.4, "mean_absolute_difference_in_changes_between_members_as_percent_of_their_mean_size": 6.7}, "RPBE against r²SCAN+rVV10": {"on_each_member's_sign": {"agree": 0, "disagree": 2}, "on_each_pair's_order": {"agree": 0, "disagree": 1}, "mean_difference": 2.02, "mean_absolute_difference_as_percent_of_the_mean_size": 152.8, "mean_absolute_difference_in_changes_between_members_as_percent_of_their_mean_size": 193.3}}}, {"quantity": "the reaction energy, in eV", "methods_and_checks": ["Plane-wave PAW DFT on slabs in the DFT code, with no zero-point terms. A learned potential proposed the structures, r²SCAN+rVV10 converged them, and any other method is a single point on those. This sort of step missed our check against measurements. Against 4 measured apparent activation energies, of silanes with silica's OH and of water with Al–CH₃, with zero-point terms added, r²SCAN+rVV10 was off by 0.27 eV on average (31% of their mean size), and too low in 2. On the same structures the error was 0.26 eV (30%) in HSE06-D3(BJ), 0.28 eV (33%) in rev-vdW-DF2, 0.48 eV (56%) in RPBE. Of 5 differences over 0.3 eV between those cases, r²SCAN+rVV10 had the right sign in 3, and was off by 0.45 eV (55%) on average. One reference was measured in supercritical CO₂, and one is our slope through two measured rates. No barrier of a metal precursor, or on a nitride, was checked. As a rough test of energies, one molecule's ligand exchanges in r²SCAN+rVV10 released this share of a whole cycle's measured heat, which includes the film's condensation: 72% for Al₂O₃. RPBE has no dispersion term, so can put a state that dispersion binds, as it does a large adsorbed molecule, far too high. The methods' agreement is therefore also counted without it."], "members": [{"member": "SiMe₂(NMe₂)₂", "note": "Its own record lists a doubt. In RPBE another of its products lies lower.", "r²SCAN+rVV10": -1.78, "HSE06-D3(BJ)": -1.86, "rev-vdW-DF2": -1.49, "RPBE": -0.39, "ωB97M-V": -1.89}, {"member": "SiMe₃(NMe₂)", "note": "Its own record lists a doubt.", "r²SCAN+rVV10": -1.1, "HSE06-D3(BJ)": -1.21, "rev-vdW-DF2": -0.95, "RPBE": -0.36, "ωB97M-V": -1.17}], "agreement": {"margin": 0.03, "all methods but RPBE": {"on_each_member's_sign": {"agree": 2, "disagree": 0}, "on_each_pair's_order": {"agree": 1, "disagree": 0}}, "all methods": {"on_each_member's_sign": {"agree": 2, "disagree": 0}, "on_each_pair's_order": {"agree": 0, "disagree": 0, "too_close_to_tell": 1}}, "HSE06-D3(BJ) against r²SCAN+rVV10": {"on_each_member's_sign": {"agree": 2, "disagree": 0}, "on_each_pair's_order": {"agree": 1, "disagree": 0}, "mean_difference": -0.095, "mean_absolute_difference_as_percent_of_the_mean_size": 6.6, "mean_absolute_difference_in_changes_between_members_as_percent_of_their_mean_size": 4.4}, "rev-vdW-DF2 against r²SCAN+rVV10": {"on_each_member's_sign": {"agree": 2, "disagree": 0}, "on_each_pair's_order": {"agree": 1, "disagree": 0}, "mean_difference": 0.22, "mean_absolute_difference_as_percent_of_the_mean_size": 15.3, "mean_absolute_difference_in_changes_between_members_as_percent_of_their_mean_size": 20.6}, "ωB97M-V against r²SCAN+rVV10": {"on_each_member's_sign": {"agree": 2, "disagree": 0}, "on_each_pair's_order": {"agree": 1, "disagree": 0}, "mean_difference": -0.09, "mean_absolute_difference_as_percent_of_the_mean_size": 6.2, "mean_absolute_difference_in_changes_between_members_as_percent_of_their_mean_size": 5.9}, "RPBE against r²SCAN+rVV10": {"on_each_member's_sign": {"agree": 2, "disagree": 0}, "on_each_pair's_order": {"agree": 0, "disagree": 0, "too_close_to_tell": 1}, "mean_difference": 1.07, "mean_absolute_difference_as_percent_of_the_mean_size": 74.0, "mean_absolute_difference_in_changes_between_members_as_percent_of_their_mean_size": 95.6}}}]}